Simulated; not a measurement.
{"formula": "Nb4AuC2", "space_group": "Cmcm", "property": "plasma frequency and Fermi velocity", "method": {"name": "r²SCAN", "program": "The DFT code and BoltzTraP2 26.3.1", "known_error": "In our tests on 28 metals, its plasma frequencies missed the measured ones by 13% in the median and were mostly too high, most of all in the magnets Fe and FeSn, at 1.7 and 2.6 times the measured."}, "notes": ["BoltzTraP2 interpolated the bands from 3480 irreducible k-points. The sums over the Fermi surface are at 300 K, without spin–orbit coupling. The plasma frequency is Drude's, unscreened. All electrons are taken to have one mean free path λ, which isn't calculated. Correlations that make electrons heavier are left out."], "structure": {"cell": {"a": 3.29, "b": 10.858, "c": 11.361}, "sites": [["Nb", "4a", 0, 0, 0], ["Nb", "4c", 0, 0.4118, 0.25], ["Nb", "8f", 0, 0.2544, 0.6018], ["Au", "4c", 0, 0.1103, 0.25], ["C", "8f", 0, 0.3681, 0.0601]], "relaxed_in": "r²SCAN", "starting_structure": "a calculated one from the Alexandria database"}, "values": {"plasma_frequency_eV": 2.8, "rms_fermi_velocity_1e5_m_per_s": 3.28, "resistivity_times_mean_free_path_1e-16_ohm_m2": 22.2, "lowest_plasma_frequency_eV": 1.93, "highest_plasma_frequency_eV": 3.23, "resistivity_times_mean_free_path_along_best_axis_1e-16_ohm_m2": 16.5, "resistivity_times_mean_free_path_along_worst_axis_1e-16_ohm_m2": 42.2}, "ground_state": {"method": "r²SCAN", "program": "dft", "energy_above_hull_meV_per_atom": 31, "magnetic_order": "none"}, "notes_on_the_results": {"notes": ["The plasma frequency is 3.23 eV along c, 3.05 along a and 1.93 along b, with a root mean square of 2.80. On their own k-mesh, these sums have 0.40 states per eV and atom at the Fermi level.", "The resistivity times λ is 16.5 × 10⁻¹⁶ Ω m² along c, 19.6 along a and 42.2 along b, with a harmonic mean of 22.2."]}, "run_times": {"this_property": ["r²SCAN single point with band energies, 11 runs (14 atoms, 240 k-points): from 12 s (bands at 90 k-points) to 42 s (bands at 190 k-points) on 16 vCPUs, summing to 4.8 min.", "BoltzTraP2, band interpolation and Boltzmann transport, 4 runs (14 atoms, 7 bands): from 3 s (90 irreducible k-points) to 8 s (1,222 irreducible k-points) on 4 vCPUs (Intel Xeon), summing to 18 s.", "BoltzTraP2, band interpolation and Boltzmann transport (14 atoms, 7 bands, 3,480 irreducible k-points): 42 s on 32 vCPUs (Intel Xeon).", "Together these used 1.7 vCPU-hours."]}}